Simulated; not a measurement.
{"formula": "RbAgHgCl4", "space_group": "P2_1/m", "property": "relaxed structure and formation energy", "method": {"name": "r²SCAN+rVV10", "program": "dft"}, "notes": ["The values with spin–orbit coupling rest on a further run, with no atom moved. All the others leave it out.", "The hull is built from a list of measured and predicted phases of these elements, in the same method. Most of those were relaxed by a learned potential and then loosely by DFT, which in a few left the potential's cell as it was.", "In our tests the cohesive energies of 22 transition metals missed by 0.4 eV per atom on average, and a compound carries its elements' errors in proportion.", "A label such as Cl1 counts that element's sites, in the structure's order.", "The formation energy is relative to bcc Rb, fcc Ag, solid Hg and Cl₂ molecules.", "Our list of phases has no other structure of this formula, so none was compared.", "r²SCAN+rVV10 puts Cu's and Ag's filled d levels too high, so such a compound's gap is typically 1 to 2 eV too narrow, and can close."], "structure": {"cell": {"a": 6.247, "b": 7.142, "c": 8.868, "beta": 101.77}, "sites": [["Rb", "2e", 0.2143, 0.25, 0.0483], ["Ag", "2e", 0.1083, 0.25, 0.5002], ["Hg", "2e", 0.7233, 0.25, 0.6621], ["Cl", "2e", 0.4883, 0.25, 0.411], ["Cl", "2e", 0.6682, 0.25, 0.9271], ["Cl", "4f", 0.0526, 0.0023, 0.7182]], "relaxed_in": "r²SCAN+rVV10", "before_relaxation": {"source": "a calculated one from the Alexandria database", "space_group": "P2_1/m", "cell": {"a": 6.672, "b": 7.588, "c": 8.86, "beta": 99.89}, "sites": [["Rb", "2e", 0.2089, 0.25, 0.0395], ["Ag", "2e", 0.0993, 0.25, 0.495], ["Hg", "2e", 0.7124, 0.25, 0.6724], ["Cl", "2e", 0.4791, 0.25, 0.4297], ["Cl", "2e", 0.6689, 0.25, 0.9444], ["Cl", "4f", 0.0174, 0.01, 0.7111]]}}, "values": {"formation_energy_eV_per_atom": -1.188, "energy_above_hull_meV_per_atom": 57, "cohesive_energy_eV_per_atom": 2.62, "band_gap_eV": 1.84, "gap_is_direct": false, "least_direct_gap_eV": 1.87, "density_g_per_cm3": 4.59, "volume_Å3_per_atom": 27.67, "magnetic_order": "none", "formation_energy_with_spin_orbit_eV_per_atom": -1.186, "band_gap_with_spin_orbit_eV": 1.83, "least_direct_gap_with_spin_orbit_eV": 1.86, "dimensions_of_bonding": 3, "is_polar": false, "nearest_neighbours_Å": {"Hg–Cl": 2.4, "Ag–Cl": 2.65, "Rb–Cl": 3.23}, "neighbours": {"Rb": "9 Cl at 3.23 to 3.64 Å", "Ag": "5 Cl (1 at 2.65 and 4 at 2.69 Å) and 1 Hg at 3.04 Å", "Hg": "4 Cl (1 at 2.40, 1 at 2.44 and 2 at 2.68 Å) and 1 Ag at 3.04 Å [HgCl₄, with angles of 83, 94, 118 and 135°]", "Cl1": "1 Hg at 2.40 Å, 1 Ag at 2.65 Å (Hg–Cl–Ag 98°) and 1 Rb at 3.32 Å", "Cl2": "1 Hg at 2.44 Å and 4 Rb (1 at 3.23, 1 at 3.36 and 2 at 3.64 Å)", "Cl3": "1 Hg at 2.68 Å, 2 Ag at 2.69 Å and 2 Rb at 3.39 and 3.42 Å"}, "shortest_distances_of_other_pairs_Å": {"Ag–Ag": 3.82}, "lowest_mixture_of_other_formulas": [{"formula": "RbHgCl3", "space_group": "Pnma", "share_of_atoms": 0.714, "formation_energy_eV_per_atom": -1.474, "structure_is_by_analogy": true}, {"formula": "AgCl", "space_group": "Fm-3m", "share_of_atoms": 0.286, "formation_energy_eV_per_atom": -0.673, "structure_is_from": "the Materials Project"}], "energy_above_that_mixture_meV_per_atom": 57}, "notes_on_the_results": {"notes": ["DFT reaches this structure both by itself and after a learned potential has taken the relaxation's first steps. No distortion of lower symmetry was looked for, except any that an order of spins or orbitals brings, so the crystal may be unstable against one.", "Through its 5 Cl, Ag shares edges with 2 Ag and 1 Hg, and corners with 3 Hg. Through its 4 Cl, Hg shares an edge with 1 Ag, and corners with 3 Ag. That count leaves out Rb.", "No moments survive from a start with parallel spins.", "The band gap is indirect, from the zone-boundary point k = (0, 0, 0.5) to Γ. The least direct gap lies at Γ. Here k is in the reciprocal axes of the conventional cell."], "on_the_method": {"known_error": "On compounds with a large volume per atom in our tests, it missed measured formation enthalpies by 0.06 eV per atom and volumes by 1.7% on average. Its competing phases and elements may have used any of our builds. Put on one zero, their energies agreed within 0.13 meV per atom in nine of ten, but about one magnetic run in fifty ended in another state."}}, "run_times": {"relaxation_and_ground_state": ["The learned potential PET-MAD, first guess at the structure, which DFT may not use (14 atoms): 13 s on 4 vCPUs (AMD EPYC).", "r²SCAN+rVV10 single point, 3 runs (14 atoms, 24 k-points): from 12 s to 29 s (spin-polarised) on 4 vCPUs (Intel Xeon), summing to 67 s.", "r²SCAN+rVV10 single point (14 atoms, 112 k-points): 10 s on 16 vCPUs (Intel Xeon).", "r²SCAN+rVV10 relaxation, 3 runs (14 atoms): from 5 s (18 k-points, 6 steps) to 13 s (24 k-points, 9 steps) on 16 vCPUs, summing to 24 s.", "r²SCAN+rVV10 single point with band energies, 2 runs (14 atoms, 24 k-points): 12 s (bands at 84 k-points) and 12 s (bands at 35 k-points) on 16 vCPUs (Intel Xeon).", "r²SCAN+rVV10+SOC single point with band energies (14 atoms, 24 k-points, bands at 14 k-points): 21 s on 16 vCPUs (Intel Xeon).", "Together these used 26 vCPU-minutes."]}}